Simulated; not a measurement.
{"formula": "Cs2O", "space_group": "R-3m", "property": "point defect", "of": {"defect": "Sr on Cs's site"}, "method": {"name": "HSE06 supercell at one k-point, with the atoms held where r²SCAN+rVV10 left them after a search in PBEsol, and corrected for its size", "program": "VASP 6.6.1, with our DFT code for the band gap and the permittivities, and pydefect 0.10.1 for the correction"}, "notes": ["Charges from +1 to −1 were calculated, in a supercell of 48 atoms whose images lie 11.5 Å apart. There, at one mean-value k-point, away from Γ, VASP relaxed eleven defect structures with PBEsol, and then, with r²SCAN+rVV10, the best at each charge that the defect held. A relaxation stops, often at its first step in the second functional, once it is predicted to gain under 4 meV more in the first or 8 meV in the second, and that gain is counted. One that runs out of steps may have up to 50 meV left. The size correction (after Kumagai and Oba) uses a static permittivity of 5.5 to 13.6 by axis.", "Only the nearest neighbours are listed, so longer bonds may be left out.", "The remaining notes are on the crystal's structure and ground state.", "The gap in r²SCAN+rVV10 is typically 20 to 30% too narrow, by our tests."], "caution": "Some of these results are doubtful; see the notes after them.", "values": {"host_band_gap_eV": 2.26, "stable_charges": [1, 0], "transition_levels": [{"charges": "+1/0", "above_valence_band_eV": 1.78, "below_conduction_band_eV": 0.48}]}, "structure": {"cell": {"a": 4.132, "c": 19.421}, "sites": [["Cs", "6c", 0, 0, 0.2553], ["O", "3a", 0, 0, 0]], "relaxed_in": "r²SCAN+rVV10", "starting_structure": "a measured one from the Crystallography Open Database"}, "ground_state": {"method": "r²SCAN+rVV10", "program": "our DFT code", "energy_above_hull_meV_per_atom": 0, "magnetic_order": "none"}, "notes_on_the_results": {"notes": ["VASP then ran HSE06 on three of the defect's structures and on the perfect cell, with the atoms held. Those are the states that were stable in r²SCAN or might become so, and the hybrid hasn't tested any other charge. The valence-band top is the perfect cell's highest level, moved by r²SCAN's step from its k-point to the true top, and the gap of 2.3 eV is HSE06's by our DFT code.", "As the Fermi level rises through the gap, the defect's charge goes from +1 to 0. (+1/0) lies 1.78 eV above the valence-band top and 0.48 eV below the conduction-band bottom. No negative state was found to be stable in the gap (though the crossing (0/−1) lies only 0.39 eV inside the conduction band).", "Counting from the valence-band top, the study from r²SCAN+rVV10's energies, in the same gap, has (+1/0) at 1.73 eV.", "At a charge of +1, it has 3 O at 2.32 Å, where Cs had 3 O at 2.83 Å, and lies 0.3 Å off the site. At a charge of 0, with one unpaired electron and 55% of the atoms' spin on one Sr and three Cs, it has 3 O at 2.37 Å, where Cs had 3 O at 2.83 Å, and lies 0.7 Å off the site.", "At a charge of −1 the extra electrons spread widely from each of the search's usual starting structures that settled in PBEsol, whose conduction band lies too low. So four distorted starting structures were relaxed again at a k-point where that band lies 0.84 eV higher. None gave a settled structure with those electrons localised in the gap. A DX centre isn't ruled out."], "on_the_method": {"known_error": "Twenty donors' levels were 0.13 eV from measured ones on average, but the eight deeper than 0.1 eV were 0.3 off and the worst 1.2."}}, "run_times": {"this_property": ["Our DFT code, r²SCAN single point, 2 runs (3 atoms): 4 s (108 k-points) and 6 s (500 k-points) on 4 vCPUs (AMD EPYC).", "Our DFT code, r²SCAN single point with band energies, 3 runs (3 atoms, 108 k-points): from 4 s (bands at 11 k-points) to 5 s (bands at 19 k-points) on 4 vCPUs (AMD EPYC), summing to 14 s.", "Our DFT code, HSE06 single point with band energies (3 atoms, 108 k-points, bands at 1 k-point): 6 s on 16 vCPUs (AMD EPYC).", "Our DFT code, r²SCAN single point with band energies (3 atoms, 196 k-points, bands at 4 k-points): 3 s on 4 vCPUs (AMD EPYC 9R45).", "Our DFT code, r²SCAN DFPT Γ-point phonons, permittivity and Born charges with their ground state (3 atoms, 196 k-points, further k-points of its own for the field's response): 29 s on 4 vCPUs (Intel Xeon Platinum 8488C).", "pydefect, finite-size charge corrections, 12 runs: 1 to 4 s each on 4 vCPUs, summing to 29 s.", "Its runs, timed or not, include those on the perfect crystal, and the semilocal search for the defect's structures."]}}